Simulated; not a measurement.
{"material": "amorphous Al₅₇Si₁₉Lu₁₅Ba₉ oxide", "family": "amorphous high-κ oxides", "design": {"base": "Al", "second": "Ba", "second_percent": 9, "third": "Lu", "third_percent": 15, "fourth": "Si", "fourth_percent": 19, "nitrogen": 0}, "nominal_atomic_percent": {"Al": 22.35, "Ba": 3.53, "Lu": 5.88, "O": 60.78, "Si": 7.45}, "method": "One cell of this glass, which learned potentials quenched from the melt and DFT then relaxed. One cell's values scatter about the glass's. Springs kept the hot anions from pairing. So fast a quench leaves more disorder than a real glass has, and the composition may really crystallise or unmix. VASP then calculated the cells in r²SCAN+rVV10 at one k-point, without spin. A cell counts as relaxed if no force is over 0.15 eV/Å. A learned potential proposes how the ions follow a strain or a field, and directions in which it slides are pinned. That can leave one cell's modulus a fifth too high. The moduli are Voigt's averages, an upper bound. Neighbours are counted within 1.32 times the cation's usual distance to its three nearest anions, and their means are over the cations. The mean bond length averages each kind of bond's median. The formation energy is from the elements' crystals and molecules, whose runs had their own cutoff and k-meshes, with no correction. The electrons' responses are plain r²SCAN's. The spectrum is of independent electrons on a finer mesh, with the empty bands raised by HSE06's shift. Tauc's line is fitted where α is 30,000 to 200,000 per cm, and no gap is given where it ends well below the cells' lowest transitions. The index is at 633 nm, from ε∞ in a finite field, with that spectrum's dispersion.", "check_against_measurements": {"summary": "Against measurements on dense films and bulk glasses of oxides and oxynitrides, this method's mean error, and its root-mean-square error in a change, were: density 1% low and 5% (45 cases); Young's modulus 18% low and 21% (29 cases); index 1% high and 3% (34 cases); dielectric constant κ 3% low and 37% (76 cases); Tauc gap 13% low and 23% (31 cases, and 1 with no value). Over amorphous materials of all sorts, they were 1% high and 2% for 50 bond lengths, and 1% high and 13% for 53 coordination numbers. No formation energy or thermal conductivity was compared.", "properties": {"density": {"bar": "met", "least_change_taken_as_resolved": "12%"}, "Young's modulus": {"bar": "missed, with an error in a change of 21% (23% among films), against a bar of 11% and 64% for predicting no change", "least_change_taken_as_resolved": "26%"}, "refractive index": {"bar": "missed, with an error in a change of 4.1% among films, against a bar of 3.5% and 19% for predicting no change", "least_change_taken_as_resolved": "7%"}, "dielectric constant κ": {"bar": "missed, with an error in a change of 37% (45% among films), against a bar of 15% and 90% for predicting no change", "least_change_taken_as_resolved": "57%"}, "Tauc gap": {"bar": "missed, with an error in a change of 23%, against a bar of 9% and 39% for predicting no change", "least_change_taken_as_resolved": "26%"}, "mean bond length": {"bar": "missed, with an error in a change of 2.7% among films, against a bar of 2% and 22% for predicting no change", "least_change_taken_as_resolved": "4%"}, "mean coordination number": {"bar": "missed, with an error in a change of 13% (15% among films), against a bar of 10% and 69% for predicting no change", "least_change_taken_as_resolved": "17%"}}}, "atoms_in_the_cell": {"Al": 22, "Ba": 4, "Lu": 6, "O": 60, "Si": 7}, "density_g_per_cm3": 3.952, "youngs_modulus_gpa": 78.684, "mean_coordination": 4.769, "mean_bond_length_angstrom": 2.019, "formation_energy_ev_per_atom": -3.258, "static_dielectric_constant": 7.92, "refractive_index": 1.642, "tauc_gap_ev": 5.994, "bulk_modulus_gpa": 63.126, "shear_modulus_gpa": 30.444, "electronic_dielectric_constant": 2.65, "hse06_gap_between_levels_at_gamma_ev": 5.288, "failures": [], "structure_from_the_learned_potential": {"cubic_cell_side_angstrom": 11.228, "positions_angstrom": {"Al": [[2.831, 7.204, 8.563], [6.539, 3.336, 7.844], [11.113, 10.859, 0.56], [7.883, 2.868, 4.911], [1.533, 10.863, 2.956], [6.486, 9.593, 2.832], [0.605, 4.56, 4.962], [7.791, 7.161, 3.881], [7.869, 10.927, 9.287], [3.212, 9.775, 6.812], [7.384, 4.391, 2.623], [5.044, 2.739, 4.115], [10.808, 1.318, 5.001], [6.53, 5.317, 5.621], [11.181, 10.094, 6.616], [3.574, 4.781, 3.999], [5.243, 6.815, 2.303], [9.854, 6.157, 10.717], [9.782, 1.925, 9.965], [4.001, 1.398, 6.999], [10.185, 5.561, 2.583], [0.694, 2.412, 7.249]], "Ba": [[8.271, 1.154, 1.773], [9.068, 6.593, 7.412], [4.29, 4.554, 10.652], [1.193, 2.715, 1.693]], "Lu": [[5.636, 9.498, 8.248], [3.245, 4.219, 7.073], [8.696, 0.578, 6.698], [10.111, 9.074, 3.85], [0.619, 8.289, 1.173], [3.104, 8.357, 3.752]], "O": [[3.808, 3.32, 3.035], [6.629, 3.588, 9.6], [7.471, 10.344, 7.641], [4.227, 11.043, 7.61], [10.65, 6.471, 1.061], [5.937, 11.056, 3.631], [4.781, 6.83, 0.619], [4.448, 9.426, 0.027], [0.378, 4.783, 3.246], [3.251, 10.85, 3.363], [9.095, 1.692, 4.592], [0.239, 9.525, 10.626], [7.822, 4.582, 4.63], [2.717, 7.526, 10.3], [8.737, 2.903, 10.949], [10.441, 1.139, 0.148], [9.841, 7.641, 9.761], [0.008, 5.874, 5.939], [7.382, 2.355, 6.538], [8.242, 5.504, 10.641], [2.352, 4.573, 5.176], [8.99, 10.112, 10.316], [0.626, 0.923, 3.69], [9.069, 4.263, 2.258], [7.902, 8.908, 3.563], [4.511, 1.314, 5.146], [6.859, 4.94, 7.262], [6.26, 11.022, 10.033], [1.061, 9.143, 3.275], [2.419, 2.062, 7.023], [7.008, 6.979, 5.435], [6.811, 10.015, 1.168], [10.931, 0.941, 6.828], [9.516, 6.88, 3.583], [2.692, 8.138, 1.547], [11.124, 2.573, 9.02], [10.344, 9.725, 8.131], [3.876, 6.26, 3.233], [5.216, 8.434, 2.925], [6.789, 6.112, 2.755], [4.269, 9.75, 5.34], [4.866, 2.787, 7.635], [1.438, 11.196, 1.259], [1.259, 7.277, 7.802], [3.683, 5.683, 8.439], [2.214, 7.405, 5.356], [1.65, 10.247, 6.451], [10.015, 10.647, 5.288], [1.759, 3.815, 10.588], [10.956, 8.378, 5.897], [1.273, 4.125, 7.892], [10.786, 5.108, 9.694], [3.813, 8.464, 7.807], [0.087, 3.006, 5.605], [6.673, 3.963, 0.984], [6.47, 8.552, 9.933], [5.021, 4.351, 5.109], [8.703, 1.163, 8.817], [6.693, 2.733, 3.494], [10.307, 9.842, 1.791]], "Si": [[6.054, 9.684, 11.008], [10.17, 9.22, 9.646], [0.876, 7.239, 6.228], [4.5, 11.037, 4.36], [7.601, 4.038, 10.845], [3.677, 8.004, 0.265], [0.693, 4.022, 9.415]]}}, "structure_relaxed_by_dft": {"cubic_cell_side_angstrom": 11.206, "positions_angstrom": {"Al": [[2.778, 7.176, 8.555], [6.541, 3.344, 7.847], [11.138, 10.871, 0.561], [7.886, 2.888, 4.904], [1.54, 10.851, 2.953], [6.475, 9.576, 2.807], [0.603, 4.531, 4.953], [7.768, 7.146, 3.876], [7.825, 10.95, 9.259], [3.202, 9.745, 6.797], [7.355, 4.378, 2.627], [5.036, 2.721, 4.123], [10.801, 1.309, 4.989], [6.508, 5.33, 5.632], [11.163, 10.09, 6.597], [3.559, 4.762, 3.988], [5.23, 6.787, 2.27], [9.816, 6.157, 10.703], [9.771, 1.942, 9.954], [4.008, 1.372, 7.02], [10.16, 5.521, 2.581], [0.703, 2.399, 7.248]], "Ba": [[8.312, 1.16, 1.799], [9.096, 6.517, 7.426], [4.284, 4.486, 10.622], [1.262, 2.716, 1.688]], "Lu": [[5.647, 9.385, 8.177], [3.273, 4.195, 7.062], [8.691, 0.594, 6.679], [10.104, 9.036, 3.833], [0.614, 8.259, 1.133], [3.104, 8.334, 3.739]], "O": [[3.8, 3.296, 3.033], [6.63, 3.576, 9.595], [7.457, 10.339, 7.613], [4.23, 10.986, 7.612], [10.623, 6.426, 1.063], [5.936, 11.032, 3.629], [4.744, 6.79, 0.59], [4.422, 9.402, 0.02], [0.384, 4.753, 3.235], [3.251, 10.835, 3.376], [9.093, 1.712, 4.577], [0.239, 9.555, 10.581], [7.803, 4.601, 4.643], [2.65, 7.539, 10.279], [8.743, 2.922, 10.945], [10.457, 1.167, 0.149], [9.824, 7.652, 9.775], [11.193, 5.849, 5.908], [7.392, 2.39, 6.535], [8.205, 5.514, 10.645], [2.344, 4.532, 5.165], [8.938, 10.117, 10.281], [0.641, 0.951, 3.666], [9.042, 4.22, 2.278], [7.889, 8.89, 3.542], [4.513, 1.302, 5.17], [6.828, 4.958, 7.277], [6.214, 10.991, 9.983], [1.068, 9.131, 3.257], [2.43, 2.048, 7.058], [6.978, 6.991, 5.43], [6.79, 10.014, 1.148], [10.941, 0.916, 6.823], [9.49, 6.849, 3.568], [2.685, 8.109, 1.548], [11.097, 2.586, 8.984], [10.312, 9.72, 8.102], [3.868, 6.234, 3.213], [5.211, 8.409, 2.885], [6.772, 6.097, 2.747], [4.282, 9.708, 5.341], [4.883, 2.76, 7.645], [1.481, 11.194, 1.258], [1.207, 7.249, 7.794], [3.648, 5.665, 8.459], [2.202, 7.359, 5.345], [1.653, 10.215, 6.394], [10.016, 10.643, 5.248], [1.728, 3.854, 10.565], [10.924, 8.363, 5.88], [1.271, 4.136, 7.856], [10.722, 5.122, 9.632], [3.765, 8.41, 7.775], [0.085, 2.989, 5.613], [6.646, 3.952, 0.998], [6.445, 8.501, 9.919], [5.009, 4.347, 5.106], [8.679, 1.199, 8.805], [6.685, 2.738, 3.504], [10.301, 9.865, 1.776]], "Si": [[6.027, 9.667, 10.971], [10.133, 9.234, 9.624], [0.857, 7.213, 6.21], [4.505, 11.008, 4.37], [7.585, 4.038, 10.846], [3.652, 7.98, 0.251], [0.674, 4.047, 9.373]]}}, "run_times": ["melt and quench on the learned potential PET-MAD-S 1.6 (with VASP's single points, to correct its pressure), 6 runs (97 to 100 atoms): 5,045 to 8,694 s each on 4 vCPUs (AMD EPYC).", "r²SCAN+rVV10 relaxation in VASP, 6 runs (97 to 100 atoms): 695 to 1,585 s each on 16 vCPUs (AMD EPYC, Intel Xeon).", "r²SCAN response to a field in VASP, 4 runs (99 to 100 atoms): 1,557 to 2,490 s each on 16 vCPUs (AMD EPYC).", "r²SCAN+rVV10 force constants in VASP, 4 runs (99 to 100 atoms): 661 to 1,089 s each on 16 vCPUs (AMD EPYC, Intel Xeon).", "r²SCAN+rVV10 elastic constants in VASP, 6 runs (97 to 100 atoms): 758 to 1,452 s each on 16 vCPUs (AMD EPYC, Intel Xeon).", "HSE06 levels in VASP, 4 runs (99 to 100 atoms): 201 to 259 s each on 16 vCPUs (AMD EPYC, Intel Xeon).", "r²SCAN optical spectrum in VASP, 4 runs (99 to 100 atoms): 340 to 765 s each on 16 vCPUs (AMD EPYC, Intel Xeon)."]}